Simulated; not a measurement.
{"material": "amorphous SiO₂/largely crystalline HfO₂ with an oxide layer of 75% Be and 25% Ca", "family": "dipole layers between amorphous silica and largely crystalline hafnia", "design": {"dopant": "Be", "codopant": "Ca", "share": 25}, "added_cations_1e14_per_cm2": {"Be": 5.44, "Ca": 1.81}, "method": "Learned potentials made this structure. NEP89 quenched the two films, and PET-MAD relaxed them, and then, with every mass set to 25 u, melted the middle of the stack at 5000 K, held it at 3200 K for 4.5 ps, cooled it to 1400 K in 9 ps and then to 100 K, and relaxed it. r²SCAN at 500 eV (PAW, Γ point, dipole correction) then relaxed it for up to 12 steps, towards 0.12 eV/Å. Atoms tagged 0 stayed where the potentials put them, and those tagged 2 moved as one body. The undoped stacks' and crystalline oxides' values were calculated beforehand in the DFT code, with the same PAW files. A threshold shift is the vacuum step of a blank, which is the same stack with a layer of HfO₂, less this stack's.", "check_against_measurements": "This method missed its check: for six elements, differences between mean shifts were 0.32 V off, where 0.25 was allowed and predicting no change gives 0.44. That supports a large change's direction, and not its size. The other quantities are unchecked. No measured shift was compared for Be. No measured shift was compared for Ca.", "limits": "There is no silicon channel, gate metal or fixed charge, and the layer was put at the interface by hand. The potentials have no explicit long-range electrostatics. PET-MAD's energies favour large dipoles more than r²SCAN's do, so it probably exaggerates differences between layers. The slab's free faces can set its gap. The melt's height is fixed by an assumed volume for each oxide, which the added thickness mostly repeats.", "note": "This is one small glass. Its step scatters from glass to glass by 0.6 to 1.2 V, depending on the layer, so only the mean of many is a prediction. A state's shares are as the DFT code divides it among the atoms, and another division would give other shares.", "zero_of_the_shifts": "The blank only adds HfO₂ to HfO₂, which should shift nothing, yet its vacuum step lies 0.26 ± 0.05 V from that of the stack with no layer, for an unknown cause. So the zero of these shifts is unsure by about that much, and those from the blank were mostly more negative than the measured ones. This layer's mean shift is negative from the blank and positive from the stack with no layer, so the calculation doesn't show which way it moves a threshold.", "threshold_shift_of_all_cells_V": {"mean": -0.222, "standard_error": 0.069, "cells": 128, "mean_from_the_stack_with_no_layer": 0.042}, "r2SCAN": {"vacuum_step_hafnia_less_silica_eV": -2.087, "slab_gap_eV": 3.48, "highest_filled_state_shares": {"Si": 0.02, "O": 0.94, "Hf": 0.02, "Ca": 0.0, "Be": 0.03}, "lowest_empty_state_shares": {"Si": 0.0, "O": 0.4, "Hf": 0.6, "Ca": 0.0, "Be": 0.0}, "threshold_shift_V": 0.005, "largest_force_left_eV_per_angstrom": 0.052, "dopants": {"Be": {"effective_coordination_number": 3.07, "oxygen_bond_angstrom": 1.559, "share_of_its_oxygens_on_Si": 0.82, "share_of_its_oxygens_on_Hf": 0.29}, "Ca": {"effective_coordination_number": 5.58, "oxygen_bond_angstrom": 2.417, "share_of_its_oxygens_on_Si": 0.62, "share_of_its_oxygens_on_Hf": 0.46}}, "Si_O_Si_bridges": 38, "oxygens_on_one_Si": 20, "O_O_bonds": 0}, "structure_from_the_learned_potentials": {"cell_angstrom": [10.5, 10.5, 28.0], "elements": "Si Si Si O O Si O Si O O O O O Si O Si O Si O O O Si O O Si O O O O O Si Si Si O Si Si O Si O O O O Si O Si O O O O O Si Si O O O Si Si O O O Si O O Si O O O O O O O O Hf O O O Hf O O O O O O O O O O O Hf Hf O O O O Hf O Hf Hf Hf Hf Hf O O O O Hf O Hf O Hf Hf O O O O Hf O O Hf O Hf Hf Hf O O Hf Hf O Hf Hf O O O O Hf O O O O O O O O O Ca Be O O O O O Be Be O O O Be Be Be Ca", "tags": "1000001001111010101000100000111111001100000110100011111111101111011010001222122122122221111112211121212112121222112111222112211122122121112212211111111111111111", "positions_angstrom": [[5.093, 5.532, 11.551], [4.351, 6.326, 8.877], [2.448, 8.462, 8.028], [2.838, 4.144, 6.188], [7.627, 9.33, 5.33], [5.653, 1.527, 7.777], [5.345, 0.601, 9.079], [7.677, 0.293, 6.025], [6.146, 0.677, 6.458], [2.18, 2.287, 12.421], [9.416, 8.48, 15.571], [4.008, 6.03, 10.422], [3.304, 9.628, 17.754], [7.079, 5.138, 6.13], [5.771, 6.934, 12.016], [1.261, 4.443, 6.438], [0.911, 3.435, 10.402], [0.442, 7.311, 6.379], [3.389, 0.753, 10.616], [1.574, 8.473, 6.645], [0.241, 3.421, 5.637], [9.214, 2.897, 5.953], [9.051, 4.271, 9.827], [8.537, 1.519, 5.294], [8.112, 7.9, 5.96], [5.745, 7.101, 8.719], [7.882, 7.853, 7.581], [10.353, 6.924, 7.829], [0.466, 0.814, 11.044], [0.7, 9.684, 14.118], [0.068, 7.596, 9.404], [10.179, 8.412, 14.125], [7.984, 5.143, 10.75], [0.297, 6.132, 10.123], [7.291, 6.694, 8.57], [4.309, 4.074, 6.866], [6.424, 9.376, 12.106], [5.12, 8.426, 11.895], [3.362, 9.729, 8.376], [4.557, 2.524, 7.179], [8.149, 4.062, 5.569], [8.451, 0.153, 7.442], [8.473, 1.536, 8.311], [9.739, 8.914, 10.169], [4.097, 10.214, 9.69], [7.405, 5.312, 7.722], [1.476, 8.369, 9.307], [3.285, 7.091, 7.942], [7.002, 2.208, 8.381], [9.685, 7.836, 5.526], [1.709, 6.644, 15.223], [9.621, 10.457, 10.803], [8.039, 6.606, 9.983], [2.825, 0.763, 15.27], [10.185, 2.84, 12.652], [8.262, 0.819, 13.716], [4.013, 1.613, 14.441], [8.994, 8.285, 13.053], [9.248, 1.347, 14.876], [4.376, 4.826, 8.301], [0.818, 2.339, 11.616], [6.377, 4.707, 10.793], [3.819, 3.175, 14.745], [0.181, 4.577, 9.532], [0.984, 4.418, 8.057], [7.345, 10.12, 14.302], [3.806, 8.538, 12.792], [9.368, 2.627, 7.551], [7.451, 2.162, 13.213], [7.318, 6.586, 5.396], [1.026, 5.926, 5.8], [5.529, 4.662, 5.941], [1.542, 10.131, 18.533], [3.928, 6.412, 20.884], [6.415, 1.165, 22.643], [3.928, 9.911, 20.885], [9.144, 4.347, 17.314], [6.457, 6.412, 20.686], [1.21, 6.408, 20.707], [7.736, 4.54, 18.755], [6.414, 4.663, 22.64], [3.615, 1.158, 22.704], [5.588, 1.039, 18.999], [8.854, 8.159, 22.706], [1.169, 4.658, 22.663], [6.415, 8.168, 22.636], [9.184, 2.905, 20.891], [8.834, 4.336, 15.371], [6.859, 9.704, 18.692], [4.483, 8.11, 16.922], [5.429, 8.178, 18.982], [8.721, 0.163, 12.225], [2.492, 4.429, 18.272], [6.456, 9.919, 20.682], [2.466, 6.409, 22.286], [5.057, 8.78, 15.05], [1.586, 6.214, 18.55], [8.743, 3.71, 13.56], [10.302, 1.156, 21.186], [9.545, 1.15, 16.853], [7.707, 9.91, 22.271], [3.225, 6.893, 17.919], [1.211, 9.91, 20.705], [4.981, 2.806, 17.239], [5.304, 4.731, 19.078], [2.466, 2.907, 22.286], [5.694, 6.475, 16.88], [10.299, 4.656, 21.189], [8.591, 10.067, 17.67], [7.707, 6.409, 22.273], [2.466, 9.909, 22.287], [9.184, 9.908, 20.889], [0.478, 8.221, 18.833], [0.079, 1.12, 19.024], [6.459, 2.908, 20.683], [1.321, 2.915, 18.617], [4.428, 1.221, 12.927], [7.964, 8.028, 18.921], [7.707, 2.906, 22.272], [3.614, 8.159, 22.703], [5.046, 4.661, 21.167], [6.375, 3.024, 18.599], [6.761, 6.337, 18.551], [1.212, 2.903, 20.704], [3.93, 2.91, 20.887], [9.444, 8.067, 17.418], [4.345, 0.896, 17.206], [8.557, 6.305, 17.294], [5.045, 8.163, 21.165], [5.047, 1.161, 21.166], [2.655, 1.438, 18.374], [1.17, 8.16, 22.663], [8.853, 4.656, 22.704], [0.009, 4.668, 18.996], [10.3, 8.159, 21.188], [0.61, 7.045, 14.116], [0.162, 2.892, 16.991], [8.069, 2.428, 17.505], [1.171, 1.161, 22.663], [8.857, 1.156, 22.705], [2.835, 7.853, 15.409], [9.184, 6.408, 20.894], [3.613, 4.66, 22.701], [5.852, 9.865, 16.995], [4.062, 4.756, 16.705], [3.243, 1.358, 11.962], [4.644, 8.885, 10.394], [4.377, 4.735, 12.706], [5.265, 1.004, 15.33], [8.748, 0.965, 9.813], [8.413, 5.144, 12.291], [7.692, 9.074, 12.994], [3.803, 8.428, 14.266], [0.734, 10.396, 16.712], [2.592, 5.346, 14.863], [0.816, 6.48, 16.667], [1.468, 10.418, 15.204], [3.454, 4.404, 13.879], [5.974, 10.043, 15.2], [6.207, 1.102, 11.478]]}, "structure_after_r2SCAN": {"cell_angstrom": [10.5, 10.5, 28.0], "elements": "Si Si Si O O Si O Si O O O O O Si O Si O Si O O O Si O O Si O O O O O Si Si Si O Si Si O Si O O O O Si O Si O O O O O Si Si O O O Si Si O O O Si O O Si O O O O O O O O Hf O O O Hf O O O O O O O O O O O Hf Hf O O O O Hf O Hf Hf Hf Hf Hf O O O O Hf O Hf O Hf Hf O O O O Hf O O Hf O Hf Hf Hf O O Hf Hf O Hf Hf O O O O Hf O O O O O O O O O Ca Be O O O O O Be Be O O O Be Be Be Ca", "tags": "1000001001111010101000100000111111001100000110100011111111101111011010001222122122122221111112211121212112121222112111222112211122122121112212211111111111111111", "positions_angstrom": [[5.239, 5.444, 11.454], [4.351, 6.326, 8.877], [2.448, 8.462, 8.028], [2.838, 4.144, 6.188], [7.627, 9.33, 5.33], [5.653, 1.527, 7.777], [5.314, 0.662, 9.098], [7.677, 0.293, 6.025], [6.146, 0.677, 6.458], [2.409, 2.227, 12.357], [10.037, 8.222, 15.455], [4.074, 6.012, 10.437], [4.213, 9.421, 17.666], [7.079, 5.138, 6.13], [5.975, 6.818, 11.904], [1.261, 4.443, 6.438], [1.133, 3.514, 10.395], [0.442, 7.311, 6.379], [3.297, 0.504, 10.676], [1.574, 8.473, 6.645], [0.241, 3.421, 5.637], [9.214, 2.897, 5.953], [9.166, 4.213, 9.818], [8.537, 1.519, 5.294], [8.112, 7.9, 5.96], [5.745, 7.101, 8.719], [7.882, 7.853, 7.581], [10.353, 6.924, 7.829], [0.639, 0.889, 10.778], [1.283, 9.443, 13.97], [0.103, 7.571, 9.384], [10.774, 8.177, 13.991], [8.07, 5.089, 10.692], [0.338, 6.132, 10.133], [7.291, 6.694, 8.57], [4.309, 4.074, 6.866], [6.938, 9.164, 12.016], [5.522, 8.378, 11.83], [3.362, 9.729, 8.376], [4.557, 2.524, 7.179], [8.149, 4.062, 5.569], [8.451, 0.153, 7.442], [8.473, 1.536, 8.311], [9.796, 8.935, 10.042], [4.156, 10.16, 9.7], [7.405, 5.312, 7.722], [1.524, 8.324, 9.326], [3.285, 7.091, 7.942], [7.002, 2.208, 8.381], [9.685, 7.836, 5.526], [2.382, 6.493, 15.147], [9.829, 10.468, 10.664], [8.11, 6.569, 9.95], [3.376, 0.488, 15.039], [10.396, 2.766, 12.53], [8.769, 0.652, 13.682], [4.547, 1.367, 14.308], [9.579, 8.083, 12.925], [9.856, 1.089, 14.783], [4.376, 4.826, 8.301], [1.075, 2.325, 11.505], [6.482, 4.634, 10.64], [4.415, 2.927, 14.71], [0.276, 4.581, 9.545], [0.984, 4.418, 8.057], [7.952, 9.873, 14.223], [4.303, 8.613, 12.825], [9.368, 2.627, 7.551], [7.848, 1.954, 13.283], [7.318, 6.586, 5.396], [1.026, 5.926, 5.8], [5.529, 4.662, 5.941], [2.431, 9.885, 18.398], [4.949, 6.175, 20.763], [7.436, 0.928, 22.522], [4.949, 9.674, 20.765], [10.029, 4.128, 17.15], [7.479, 6.175, 20.565], [2.232, 6.171, 20.586], [8.678, 4.311, 18.625], [7.435, 4.426, 22.52], [4.637, 0.921, 22.583], [6.514, 0.818, 18.879], [9.876, 7.922, 22.586], [2.191, 4.421, 22.542], [7.436, 7.931, 22.515], [10.206, 2.668, 20.771], [9.409, 4.108, 15.29], [7.75, 9.488, 18.537], [5.338, 7.862, 16.853], [6.349, 7.947, 18.851], [9.137, 0.034, 12.171], [3.378, 4.203, 18.12], [7.478, 9.682, 20.561], [3.488, 6.172, 22.166], [5.769, 8.476, 14.964], [2.443, 5.978, 18.443], [8.998, 3.62, 13.475], [11.323, 0.92, 21.066], [10.403, 0.917, 16.677], [8.729, 9.673, 22.15], [4.076, 6.639, 17.781], [2.233, 9.673, 20.585], [5.982, 2.58, 17.064], [6.256, 4.494, 18.96], [3.488, 2.67, 22.166], [6.581, 6.25, 16.773], [11.32, 4.419, 21.068], [9.479, 9.894, 17.597], [8.729, 6.172, 22.153], [3.488, 9.672, 22.166], [10.205, 9.67, 20.769], [1.385, 7.992, 18.787], [1.039, 0.893, 18.914], [7.48, 2.671, 20.563], [2.206, 2.691, 18.465], [4.807, 1.16, 12.724], [8.872, 7.826, 18.774], [8.728, 2.669, 22.152], [4.636, 7.922, 22.582], [6.067, 4.424, 21.046], [7.328, 2.798, 18.478], [7.703, 6.117, 18.41], [2.233, 2.666, 20.584], [4.951, 2.673, 20.767], [10.35, 7.87, 17.291], [5.25, 0.715, 17.117], [9.465, 6.086, 17.206], [6.066, 7.926, 21.044], [6.068, 0.924, 21.046], [3.543, 1.228, 18.175], [2.192, 7.923, 22.543], [9.875, 4.419, 22.584], [0.938, 4.424, 18.887], [11.322, 7.922, 21.068], [1.249, 6.82, 14.042], [1.035, 2.657, 16.831], [8.997, 2.188, 17.415], [2.192, 0.924, 22.543], [9.878, 0.918, 22.584], [3.464, 7.718, 15.349], [10.206, 6.172, 20.774], [4.635, 4.424, 22.581], [6.722, 9.674, 16.834], [4.951, 4.517, 16.576], [3.471, 1.26, 11.93], [4.994, 8.966, 10.383], [4.642, 4.568, 12.615], [5.829, 0.703, 15.128], [8.766, 0.958, 9.823], [8.471, 5.04, 12.25], [8.269, 8.892, 12.867], [4.43, 8.305, 14.258], [1.507, 9.99, 16.612], [3.231, 5.151, 14.899], [1.544, 6.361, 16.625], [2.151, 10.051, 15.044], [3.923, 4.158, 13.881], [6.643, 9.766, 15.101], [6.648, 0.876, 11.379]]}, "run_times": ["melt and quench of 2 cells with the learned potential PET-MAD, 64 runs (160 atoms): 3,147 to 11,234 s each on 4 vCPUs (AMD EPYC, Intel Xeon).", "r²SCAN relaxation, 128 runs (160 atoms): 100 to 1,109 s each on 16 vCPUs (AMD EPYC, Intel Xeon).", "HSE06 single point, 4 runs (160 atoms): 388 to 697 s each on 16 vCPUs (AMD EPYC, Intel Xeon)."]}